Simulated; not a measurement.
{"title": "P in place of Si, by its depth in Si(001)-2×1, strained by −3.0% in its plane", "sort": "surface segregation", "process": "epitaxy on Si from the vapour, or its doping, pretreatment or contamination", "equation": "P (deep) + Si (shallow) → P (shallow) + Si (deep)", "surface": "Si(001)-2×1, strained by −3.0% in its plane: rows of dimers, eight to a cell. It is clean.", "series": [{"series": "surface segregation, as the strain changes (dopant: P; crystal: Si; face: (001)-2×1; cover: none)", "what_changes": "the strain", "here": "strained by −3.0% in its plane"}, {"series": "surface segregation, as the dopant changes (crystal: Si; face: (001)-2×1; cover: none; strain: strained by −3.0% in its plane)", "what_changes": "the dopant", "here": "P"}, {"series": "surface segregation, as the crystal changes (dopant: P; face: (001)-2×1; cover: none; strain: strained by −3.0% in its plane)", "what_changes": "the crystal", "here": "Si"}, {"series": "surface segregation, as the cover changes (dopant: P; crystal: Si; face: (001)-2×1; strain: strained by −3.0% in its plane)", "what_changes": "the cover", "here": "none"}], "method": {"slab": "The slab has 14 atomic layers, and was built, before its strain, at the bulk's r²SCAN+rVV10 lattice constants. Its lowest two layers are held, as is the underside's ending of H. The top's reconstruction and cover were chosen, and weren't tested against others. The dopant was relaxed from the lattice's sites. No other form, such as an interstitial, was searched for. For this record DFT relaxed all but the 64 held atoms of the slab's 256 (Si₂₂₃PH₃₂), in a periodic cell of 14.91 by 14.91 Å at 90° (2.22 nm²) that is 32.5 Å high. Any DFT that went into making the slab beforehand, as for its lattice constants, was done in our DFT code, another plane-wave PAW code.", "dft": "Plane-wave PAW DFT in VASP 6.6.1, with a cutoff of 500 eV, the single k-point (0.25, 0.25), Gaussian smearing of 0.02 eV and a dipole correction. The PAW datasets are VASP's H_GW, P_h and Si, whose projectors are applied in real space on slabs. Structures were converged on r²SCAN+rVV10's own forces, to 0.03 eV/Å unless a doubt says otherwise, by our optimiser, in which a learned potential only chooses the next point. Each energy is then a single point from a fresh start, with its total moment held at a whole number. Where a closed shell on a slab had orbitals that polarise easily, or a narrow gap, a start with opposed moments was tried too, and a triplet if that won, if the gap was narrow or, in r²SCAN+rVV10, if one atom had filled and empty levels close together. A molecule with a small gap was tried at other total moments. Other methods began from r²SCAN+rVV10's moments, and on a slab kept an open shell's total. The lowest state is given, and that search can miss a lower one. The values in HSE06-D3(BJ), rev-vdW-DF2 and RPBE are such single points on r²SCAN+rVV10's structures, and not those methods' own minima or saddles. RPBE has no dispersion term, so can put a state that dispersion binds, as it does a large adsorbed molecule, far too high. Short launches in RPBE start each run, seed its spins, and print the charges of r²SCAN+rVV10's orbitals, which they then hold still. Their energies and forces, of which VASP can warn, aren't used.", "search": "Each slab was relaxed by DFT from the built lattice, with no search for rebuilt forms, so a lower form may exist."}, "known_errors": ["This sort of step missed our check against measurements. Against 6 measured segregation enthalpies on Si(001) and Ge(001), r²SCAN+rVV10 was off by 0.29 eV on average (53% of their mean size), and too low in 4. On the same structures the error was 0.30 eV (53%) in HSE06-D3(BJ), 0.26 eV (47%) in rev-vdW-DF2, 0.28 eV (51%) in RPBE. Of 9 differences over 0.3 eV between those cases, r²SCAN+rVV10 had the right sign in 8, and was off by 0.39 eV (72%) on average. The references are all one laboratory's, from growth that may not have reached equilibrium, and no compound was checked. These checks, and any counts of repeated searches, are from calculations in our DFT code, another code. On our DFT code's structures for 81 cases, VASP's barriers and energies differed from that code's by a mean 0.016 eV in r²SCAN+rVV10 (1.4% of their mean size), by 0.009 eV or less in HSE06-D3(BJ) and RPBE (under 1%), and by 0.031 eV in rev-vdW-DF2 (3%). In the 38 quickest of 64 cases that were repeated whole, r²SCAN+rVV10's values differed by a median 0.013 eV (1%). But three of those searches ended with another path or site, and had values up to fourfold, or 1.5 eV, apart.", "In our DFT code, a finer k-mesh moved barriers and reaction energies by under 0.01 eV on average (under 1%), and by 0.17 eV at most.", "Segregation energies can depend more on the k-mesh than that average, where the dopant gives a carrier. A dopant can also give its carrier to the surface's own states, and its energy then needn't have levelled off by the deep reference's layer. Those tests were in our DFT code.", "Energies are electronic ones, extrapolated to no smearing, with no zero-point, thermal or entropy terms and no spin–orbit coupling. They hold for this slab and coverage, and the slab's size wasn't varied for this case."], "doubts": ["Some of these results are doubtful; see the notes after them."], "values": [{"quantity": "segregation energy to the top atomic layer", "definition": "The neutral slab's energy with the P atom there, less that with it in the ninth atomic layer, so it's negative where the shallower site is favoured. There is one P atom to 222 Å² of the face, so neither state is the dilute bulk's. A state whose carrier was spread out was also relaxed from the structure and moments of one in which it's trapped.", "eV": {"r²SCAN+rVV10": -1.14, "HSE06-D3(BJ)": -1.17, "rev-vdW-DF2": -0.89, "RPBE": -0.94}, "agreement": "The slab's 3 methods with dispersion agree on the sign, and span 0.28 eV, or 25% of r²SCAN+rVV10's value. RPBE, without dispersion, has the same sign as r²SCAN+rVV10."}, {"quantity": "segregation energy to the second atomic layer", "definition": "As for the value before, at this site.", "eV": {"r²SCAN+rVV10": -0.43, "HSE06-D3(BJ)": -0.52, "rev-vdW-DF2": -0.32, "RPBE": -0.34}, "agreement": "The slab's 3 methods with dispersion agree on the sign, and span 0.20 eV, or 47% of r²SCAN+rVV10's value. RPBE, without dispersion, has the same sign as r²SCAN+rVV10."}, {"quantity": "segregation energy to the third atomic layer (between the dimer rows)", "definition": "As for the value before, at this site.", "eV": {"r²SCAN+rVV10": -0.01, "HSE06-D3(BJ)": -0.07, "rev-vdW-DF2": 0.07, "RPBE": 0.05}, "agreement": "The slab's 3 methods with dispersion disagree on the sign, and span 0.14 eV."}, {"quantity": "segregation energy to the third atomic layer (under a dimer row)", "definition": "As for the value before, at this site.", "eV": {"r²SCAN+rVV10": -0.46, "HSE06-D3(BJ)": -0.5, "rev-vdW-DF2": -0.39, "RPBE": -0.36}, "agreement": "The slab's 3 methods with dispersion agree on the sign, and span 0.11 eV, or 24% of r²SCAN+rVV10's value. RPBE, without dispersion, has the same sign as r²SCAN+rVV10."}, {"quantity": "segregation energy to the fourth atomic layer (between the dimer rows)", "definition": "As for the value before, at this site.", "eV": {"r²SCAN+rVV10": -0.04, "HSE06-D3(BJ)": null, "rev-vdW-DF2": -0.04, "RPBE": -0.03}, "agreement": "The slab's 2 methods with dispersion agree on the sign, and span 0.00 eV."}, {"quantity": "segregation energy to the fourth atomic layer (under a dimer row)", "definition": "As for the value before, at this site.", "eV": {"r²SCAN+rVV10": -0.45, "HSE06-D3(BJ)": -0.5, "rev-vdW-DF2": -0.39, "RPBE": -0.37}, "agreement": "The slab's 3 methods with dispersion agree on the sign, and span 0.11 eV, or 24% of r²SCAN+rVV10's value. RPBE, without dispersion, has the same sign as r²SCAN+rVV10."}, {"quantity": "segregation energy to the sixth atomic layer", "definition": "As for the value before, at this site.", "eV": {"r²SCAN+rVV10": -0.11, "HSE06-D3(BJ)": -0.14, "rev-vdW-DF2": -0.09, "RPBE": -0.07}, "agreement": "The slab's 3 methods with dispersion agree on the sign, and span 0.05 eV, or 45% of r²SCAN+rVV10's value. RPBE, without dispersion, has the same sign as r²SCAN+rVV10."}], "notes": ["HSE06-D3(BJ) gave no energy for the state “P in the fourth atomic layer (between the dimer rows)”. Its calculation crashed, or ran out of time or memory.", "HSE06-D3(BJ)'s values, and any that build on them, are less sure for the state “P in the third atomic layer (under a dimer row)”, the state “P in the fourth atomic layer (under a dimer row)”, the state “P in the sixth atomic layer” and the state “P in the ninth atomic layer”, where r²SCAN+rVV10's gap is under 0.3 eV, since exact exchange on so few k-points can open a false gap.", "HSE06-D3(BJ)'s exact exchange is on VASP's coarser grid (PRECFOCK = Fast). "], "states": {"about": "All of these are r²SCAN+rVV10's, unless a key names another method. An atom's number is its place in the cell, and a bonded neighbour is any atom within about 1.3 times the sum of the covalent radii, which at a saddle can be a mere contact. An atom's moment is that within its Voronoi cell. A slab's gap and edges are those of the whole thin slab at its k-points, surface states and underside included, so they aren't the material's own. Those points omit Γ, so they can overstate even the slab's gap, and serve only to compare states. The dipole is the whole cell's, and is positive where its positive end is on top. Bader's charges are left out where their basins were doubtful, and on a slab with covalent bonds between like atoms, where their signs can mislead. Hirshfeld's are on another scale, and are usually several times smaller. ", "each": [{"state": "P in the top atomic layer", "formula": "Si₂₂₃PH₃₂", "forms_relaxed_by_dft": 2, "bonded_neighbours_Å": {"P11": "Si23 2.29, Si27 2.29, Si12 2.29"}, "hirshfeld_charges_e": {"P11": -0.09}, "moments_muB": {"cell": 1.0, "Si12": 0.61}, "gap_eV": {"r²SCAN+rVV10": 0.68, "HSE06-D3(BJ)": 1.06}, "band_edges_from_the_vacuum_eV": {"r²SCAN+rVV10": {"highest_filled": -5.28, "lowest_empty": -4.61}, "HSE06-D3(BJ)": {"highest_filled": -5.47, "lowest_empty": -4.41}}, "dipole_e_Å": -0.29, "positions_Å": "P11 7.97 7.46 24.95; Si12 10.26 7.46 24.80; Si23 7.59 5.61 23.65; Si27 7.59 9.31 23.65"}, {"state": "P in the second atomic layer", "formula": "Si₂₂₃PH₃₂", "forms_relaxed_by_dft": 5, "bonded_neighbours_Å": {"P23": "Si39 2.27, Si11 2.29, Si38 2.31, Si7 2.35"}, "hirshfeld_charges_e": {"P23": -0.02}, "moments_muB": {"cell": 1.0, "Si11": 0.63}, "gap_eV": {"r²SCAN+rVV10": 0.58, "HSE06-D3(BJ)": 0.92}, "band_edges_from_the_vacuum_eV": {"r²SCAN+rVV10": {"highest_filled": -5.22, "lowest_empty": -4.64}, "HSE06-D3(BJ)": {"highest_filled": -5.35, "lowest_empty": -4.43}}, "dipole_e_Å": -0.36, "positions_Å": "Si7 7.94 3.86 25.09; Si11 8.20 7.43 24.76; P23 7.59 5.59 23.54; Si38 5.61 5.60 22.36; Si39 9.32 5.59 22.07"}, {"state": "P in the third atomic layer (between the dimer rows)", "formula": "Si₂₂₃PH₃₂", "forms_relaxed_by_dft": 4, "bonded_neighbours_Å": {"P38": "Si54 2.32, Si22 2.32, Si58 2.33, Si23 2.33"}, "hirshfeld_charges_e": {"P38": 0.01}, "moments_muB": {"cell": 1.0, "Si11": 0.6}, "gap_eV": {"r²SCAN+rVV10": 0.35, "HSE06-D3(BJ)": 0.62}, "band_edges_from_the_vacuum_eV": {"r²SCAN+rVV10": {"highest_filled": -5.03, "lowest_empty": -4.68}, "HSE06-D3(BJ)": {"highest_filled": -5.1, "lowest_empty": -4.47}}, "dipole_e_Å": -0.44, "positions_Å": "Si22 3.64 5.69 23.58; Si23 7.56 5.52 23.63; P38 5.61 5.59 22.36; Si54 5.57 3.73 20.97; Si58 5.62 7.46 20.97"}, {"state": "P in the third atomic layer (under a dimer row)", "formula": "Si₂₂₃PH₃₂", "forms_relaxed_by_dft": 2, "bonded_neighbours_Å": {"P39": "Si59 2.26, Si55 2.26, Si23 2.31, Si24 2.31"}, "hirshfeld_charges_e": {"P39": -0.01}, "moments_muB": {"cell": 1.0, "Si8": 0.22, "Si11": 0.18}, "gap_eV": {"r²SCAN+rVV10": 0.2, "HSE06-D3(BJ)": 0.3}, "band_edges_from_the_vacuum_eV": {"r²SCAN+rVV10": {"highest_filled": -4.78, "lowest_empty": -4.58}, "HSE06-D3(BJ)": {"highest_filled": -4.68, "lowest_empty": -4.38}}, "dipole_e_Å": -0.35, "positions_Å": "Si23 7.62 5.52 23.56; Si24 11.03 5.68 23.56; P39 9.32 5.59 22.01; Si55 9.32 3.72 20.74; Si59 9.32 7.46 20.74"}, {"state": "P in the fourth atomic layer (between the dimer rows)", "formula": "Si₂₂₃PH₃₂", "forms_relaxed_by_dft": 4, "bonded_neighbours_Å": {"P58": "Si75 2.32, Si74 2.33, Si38 2.33, Si42 2.33"}, "hirshfeld_charges_e": {"P58": 0.01}, "moments_muB": {"cell": 1.0}, "gap_eV": {"r²SCAN+rVV10": 0.14}, "band_edges_from_the_vacuum_eV": {"r²SCAN+rVV10": {"highest_filled": -4.75, "lowest_empty": -4.6}}, "dipole_e_Å": -0.44, "positions_Å": "Si38 5.58 5.61 22.36; Si42 5.58 9.31 22.36; P58 5.61 7.46 20.94; Si74 3.80 7.46 19.48; Si75 7.41 7.46 19.47"}, {"state": "P in the fourth atomic layer (under a dimer row)", "formula": "Si₂₂₃PH₃₂", "forms_relaxed_by_dft": 2, "bonded_neighbours_Å": {"P59": "Si75 2.28, Si76 2.29, Si43 2.29, Si39 2.30"}, "hirshfeld_charges_e": {"P59": -0.01}, "moments_muB": {"cell": 1.0, "Si8": 0.16, "Si16": 0.16, "Si3": 0.12, "Si11": 0.11}, "gap_eV": {"r²SCAN+rVV10": 0.17, "HSE06-D3(BJ)": 0.25}, "band_edges_from_the_vacuum_eV": {"r²SCAN+rVV10": {"highest_filled": -4.77, "lowest_empty": -4.6}, "HSE06-D3(BJ)": {"highest_filled": -4.65, "lowest_empty": -4.41}}, "dipole_e_Å": -0.42, "positions_Å": "Si39 9.33 5.61 22.11; Si43 9.33 9.30 22.10; P59 9.32 7.45 20.74; Si75 7.43 7.46 19.47; Si76 11.23 7.46 19.49"}, {"state": "P in the sixth atomic layer", "formula": "Si₂₂₃PH₃₂", "forms_relaxed_by_dft": 4, "bonded_neighbours_Å": {"P87": "Si102 2.30, Si75 2.31, Si71 2.31, Si103 2.32"}, "hirshfeld_charges_e": {"P87": 0.01}, "moments_muB": {"cell": 1.0}, "gap_eV": {"r²SCAN+rVV10": 0.13, "HSE06-D3(BJ)": 0.18}, "band_edges_from_the_vacuum_eV": {"r²SCAN+rVV10": {"highest_filled": -4.75, "lowest_empty": -4.62}, "HSE06-D3(BJ)": {"highest_filled": -4.6, "lowest_empty": -4.42}}, "dipole_e_Å": -0.6, "positions_Å": "Si71 7.39 3.74 19.47; Si75 7.43 7.45 19.45; P87 7.42 5.59 18.08; Si102 5.60 5.59 16.68; Si103 9.32 5.59 16.74"}, {"state": "P in the ninth atomic layer", "formula": "Si₂₂₃PH₃₂", "forms_relaxed_by_dft": 4, "bonded_neighbours_Å": {"P139": "Si151 2.31, Si155 2.31, Si122 2.31, Si123 2.32"}, "hirshfeld_charges_e": {"P139": 0.01}, "moments_muB": {"cell": 1.0}, "gap_eV": {"r²SCAN+rVV10": 0.09, "HSE06-D3(BJ)": 0.13}, "band_edges_from_the_vacuum_eV": {"HSE06-D3(BJ)": {"highest_filled": -4.6, "lowest_empty": -4.47}}, "dipole_e_Å": -0.83, "positions_Å": "Si122 5.60 7.46 15.28; Si123 9.31 7.46 15.33; P139 7.47 7.46 13.92; Si151 7.46 5.60 12.55; Si155 7.46 9.32 12.55"}]}, "notes_on_the_results": {"doubts": ["In the deep reference the dopant's carrier is spread out, while with the dopant in some shallower sites it's trapped on one other atom. Those values include that trapping, which a hybrid tends to favour."]}, "run_times": ["r²SCAN+rVV10 relaxation in VASP, with the learned potential PET-MAD choosing the steps, 27 runs (256 atoms): 3,856 to 19,702 s each on 32 vCPUs (AMD EPYC, Intel Xeon).", "r²SCAN+rVV10 single point in VASP, after a rough start in RPBE, 27 runs (256 atoms): 1,790 to 12,093 s each on 32 vCPUs (AMD EPYC, Intel Xeon).", "rev-vdW-DF2 single point in VASP, after a rough start in RPBE, 8 runs (256 atoms): 1,687 to 4,815 s each on 32 vCPUs (AMD EPYC, Intel Xeon).", "RPBE single point in VASP, after a rough start in RPBE, 8 runs (256 atoms): 884 to 3,413 s each on 32 vCPUs (AMD EPYC, Intel Xeon).", "HSE06-D3(BJ) single point in VASP, after a rough start in RPBE, 7 runs (256 atoms): 8,426 to 44,722 s each on 32 vCPUs (AMD EPYC, Intel Xeon).", "a single point in VASP, with no result as it passed its time limit, 2 runs: 54,004 s each on 32 vCPUs (AMD EPYC)."]}